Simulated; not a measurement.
{"formula": "Yb2FeSbO7", "space_group": "Imma", "property": "Bader charges", "method": {"name": "r²SCAN+U (U = 2.5 eV on Fe), with Bader's analysis of the density", "program": "our DFT code", "known_error": "In our tests on over 100 crystals, our DFT code's and VASP's mean charges of an element differed by 0.01 e in the median, and by about 0.3 e at most, in perchlorates, where our DFT code's match a calculation with all the electrons."}, "notes": ["Sites are numbered by element in the order of the structure's list, and are given only where an element's atoms differ by 0.05 e or more.", "A Bader charge is not an oxidation state: in a salt it's usually smaller, and in an alloy it also counts how the atoms share the space.", "Our own script averages the atoms' charges, and gives any maximum of the density on a bond between two like atoms of a non-metal or metalloid to those atoms.", "The values leave out spin–orbit coupling.", "The remaining notes are on the crystal's structure and ground state.", "r²SCAN binds trivalent Yb too weakly, by about 0.6 eV for each Yb atom beyond its usual error, and divalent YbCl₂ by 0.4, in our tests against measurement. It also puts Yb's filled 4f levels too high, which narrows the gap of a compound of divalent Yb or closes it.", "The ground state's two gaps alone don't show whether spin–orbit coupling has inverted the bands.", "Beside the open 4f shell of trivalent Ce, Eu or Yb, the gap in r²SCAN+U usually opens at the 4f levels, and was 4 to 8 times too narrow in our tests on five oxides.", "r²SCAN+U can choose the wrong magnetic order, or give one to a crystal that really has none."], "caution": "The crystal's structure or ground state is in some doubt; see the notes after the results.", "values": {"mean_charges_e": {"Yb": 2.17, "Fe": 1.96, "Sb": 3.08, "O": -1.34}, "charges_of_unlike_sites_e": {"O1": -1.4, "O2": -1.36, "O3": -1.3, "O4": -1.33}, "mean_basin_volumes_Å3": {"Yb": 12.3, "Fe": 7.7, "Sb": 8.9, "O": 12.8}}, "structure": {"cell": {"a": 7.118, "b": 7.264, "c": 10.134}, "sites": [["Yb", "4a", 0, 0, 0], ["Yb", "4c", 0.25, 0.25, 0.25], ["Fe", "4d", 0.25, 0.25, 0.75], ["Sb", "4b", 0, 0, 0.5], ["O", "4e", 0, 0.25, 0.1271], ["O", "4e", 0, 0.25, 0.4203], ["O", "4e", 0, 0.25, 0.8396], ["O", "16j", 0.2058, 0.0347, 0.626]], "relaxed_in": "r²SCAN+U (U = 2.5 eV on Fe)", "starting_structure": "a calculated one from the Alexandria database"}, "ground_state": {"method": "r²SCAN+U", "program": "our DFT code", "energy_above_hull_meV_per_atom": 1, "magnetic_order": "ferrimagnetic", "kind_of_order_is_decided_in_this_method": false}, "notes_on_the_results": {"notes": ["The remaining notes are on the crystal's structure and ground state.", "The magnetic order is undecided, since the lowest states are too close to rank with confidence."]}, "run_times": {"this_property": ["Our DFT code, r²SCAN+U single point with Bader charges (22 atoms, 384 k-points, spin-polarised): 10 min on 16 vCPUs (Intel Xeon)."]}}